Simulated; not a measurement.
{"formula": "K2Pd2US4", "space_group": "C2/m", "property": "magnetic ground state among collinear orders", "method": {"name": "r²SCAN", "program": "dft", "known_error": "On compounds of Ce, Yb and the actinides in our tests, it told rightly whether a magnet has a net moment or is an antiferromagnet in 29 of 41, and gave moments to 30 of 43 that have no magnetic order. Its competing phases and elements may have used any of our builds. Put on one zero, their energies agreed within 0.13 meV per atom in nine of ten, but about one magnetic run in fifty ended in another state."}, "notes": ["The moments are spins alone, and a site's is that within a sphere whose radius is about 0.4 of its atom's shortest bond.", "A label such as S1 counts that element's sites, in the structure's order.", "The values with spin–orbit coupling rest on a further run, with no atom moved and the spins started along c. All the others leave it out. A small change in an actinide's spin doesn't show that the coupling matters little.", "A partly filled 5f shell has several states in r²SCAN, and a calculation can end in one that is up to 0.1 eV per atom above the lowest, with another gap and another ranking of the magnetic orders. In our tests, r²SCAN's volumes for metals with moments on uranium ran from 4% too small to 7% too large.", "The moments on uranium are the spins alone, without the orbital moment, which opposes the spin and is usually as large or larger. The real moments on uranium, and their order, may be quite different, and in many such metals they vanish.", "The fillings of the 5f orbitals in these states weren't compared, so some of the difference between them may not be a coupling of the spins.", "DFT can miss strong correlation in the 5f bands of uranium, so the real states at the Fermi level may be quite different.", "r²SCAN can give a metal moments that are too large, or that the real one lacks, and can choose the wrong order."], "caution": "Some of these results are doubtful; see the notes after them.", "values": {"magnetic_order": "antiferromagnetic", "kind_of_order_is_decided_in_this_method": true, "net_moment_μB_per_formula_unit": 0.0, "site_moments_μB": {"U": [1.37, -1.37], "S1": [0.05, -0.05]}, "with_spin_orbit": {"sizes_of_spin_moments_μB": {"U": 1.21}}, "without_it_on_the_same_k_points": {"sizes_of_spin_moments_μB": {"U": 1.37}}, "list_of_orders": [{"order": "the ground state's order (spins opposed in all of the U–U pairs at 3.95 Å, half at 7.50 Å and all at 7.63 Å)", "energy_meV_per_magnetic_atom": -58}, {"order": "spins opposed in all of the U–U pairs at 3.95 Å, half at 7.50 Å and none at 7.63 Å", "energy_meV_per_magnetic_atom": -58}, {"order": "spins opposed in all of the U–U pairs at 3.95 Å, half at 7.50 Å and half at 7.63 Å", "energy_meV_per_magnetic_atom": -57}, {"order": "parallel spins", "energy_meV_per_magnetic_atom": 0}]}, "structure": {"cell": {"a": 14.526, "b": 3.981, "c": 7.58, "beta": 110.02}, "sites": [["K", "4i", 0.1347, 0, 0.5702], ["Pd", "4i", 0.3123, 0, 0.9858], ["U", "2a", 0, 0, 0], ["S", "4i", 0.1906, 0, 0.1885], ["S", "4i", 0.484, 0, 0.2305]], "relaxed_in": "r²SCAN", "starting_structure": "a calculated one from the Alexandria database"}, "ground_state": {"method": "r²SCAN", "program": "dft", "energy_above_hull_meV_per_atom": 47}, "notes_on_the_results": {"notes": ["By their coarse meshes of k-points, the list's energies can be several meV off.", "Spins are opposed in all of the U–U pairs at 3.98 Å. The spins form alternating (1 1 −1) layers, 3.5 Å apart.", "This is the lowest state found from eight collinear starts. The list's distances and energies, per U, are from rougher runs with fewer k-points, on the structure relaxed from parallel spins. With the two compared states relaxed and with the full k-points, this state lies 69 meV per U below parallel spins. The list leaves out further states, from +57 up.", "The ground state's bands, in r²SCAN, touch or overlap only slightly, and that functional can close a real gap.", "Spin–orbit coupling takes the ground state's density of states at the Fermi level from 0.19 to 0.29 per eV per atom."]}}